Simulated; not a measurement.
{"material": "amorphous Zr₇₉Ba₂₁ oxide", "nominal_atomic_percent": {"Ba": 7.53, "O": 64.16, "Zr": 28.32}, "how_its_cells_were_made": "The learned potential PET-MAD-S 1.6 cooled 6 melts of about 99 atoms (starting temperature 3900 to 4200 K) at 85 to 93 K/ps, with its pressure corrected to DFT's, to 45% of their starting temperature, and then to 300 K in a few ps. VASP, in r²SCAN+rVV10 without spin, then relaxed each glass's atoms and volume at 0 K. Springs kept the hot anions from pairing. So fast a quench leaves more disorder than a real glass has, and the composition may really crystallise or unmix.", "cell": "Number 2 of 6. One cell's values scatter about the glass's.", "atoms_in_the_cell": {"Ba": 8, "O": 64, "Zr": 28}, "structure": {"method": "A learned potential's quench, last relaxed in r²SCAN+rVV10 by our DFT code.", "cubic_cell_side_angstrom": 11.319, "positions_angstrom": {"Ba": [[5.78, 7.87, 5.89], [5.42, 0.8, 6.09], [4.3, 4.04, 0.02], [10.09, 10.45, 1.33], [10.7, 0.1, 9.2], [11.19, 3.91, 9.33], [2.1, 8.11, 7.2], [9.45, 9.76, 6.11]], "O": [[6.79, 7.56, 9.37], [8.73, 2.33, 1.67], [4.45, 8.48, 7.93], [4.61, 2.61, 2.62], [6.31, 4.56, 1.48], [3.29, 0.41, 4.44], [11.3, 9.16, 8.41], [5.51, 0.64, 8.72], [9.02, 4.67, 7.32], [3.64, 9.17, 1.28], [5.37, 9.73, 10.31], [3.91, 5.67, 2.16], [3.24, 5.65, 6.66], [6.18, 6.61, 3.4], [9.08, 6.67, 10.28], [11.13, 0.7, 6.54], [7.25, 3.63, 3.83], [5.11, 9.4, 3.5], [11.26, 4.74, 2.26], [2.87, 0.11, 7.39], [1.41, 2.17, 4.95], [2.1, 3.35, 1.44], [7.81, 8.69, 4.43], [1.15, 9.45, 2.4], [8.64, 2.34, 5.64], [0.35, 5.99, 10.53], [1.25, 5.85, 4.41], [6.6, 0.68, 4.01], [10.31, 7.46, 2.78], [7.89, 8.77, 1.84], [6.38, 11.02, 1.39], [1.34, 6.89, 1.68], [4.58, 5.74, 9.2], [8.71, 5.83, 4.91], [0.14, 4.13, 6.32], [3.24, 2.99, 7.02], [3.72, 1.06, 10.78], [0.33, 6.28, 7.89], [10.95, 8.29, 0.02], [8.92, 11.15, 3.45], [9.88, 4.21, 0.26], [8.13, 0.76, 8.97], [7.65, 4.24, 9.74], [5.64, 7.41, 0.47], [7.07, 9.96, 7.14], [1.69, 1.98, 9.56], [3.02, 3.97, 3.98], [4.75, 3.1, 9.08], [1.57, 9.78, 4.97], [6.48, 3.06, 7.23], [6.54, 5.73, 7.16], [10.29, 2.44, 3.67], [2.66, 7.97, 10.18], [3.18, 0.31, 1.85], [6.61, 2.35, 11.12], [1.26, 10.59, 11.13], [5.39, 4.47, 5.35], [11.06, 1.71, 11.29], [0.9, 1.33, 2.22], [9.25, 7.27, 7.67], [8.36, 9.57, 10.37], [11.0, 7.79, 5.45], [8.43, 6.26, 1.34], [3.0, 7.91, 3.64]], "Zr": [[7.05, 10.21, 3.14], [10.54, 6.19, 0.87], [8.31, 7.09, 3.27], [3.47, 1.56, 8.75], [7.47, 4.22, 5.82], [7.81, 3.82, 0.5], [1.63, 8.61, 0.41], [4.75, 7.52, 2.3], [1.73, 0.27, 5.82], [10.67, 2.43, 5.58], [8.22, 1.81, 3.61], [1.73, 1.12, 0.28], [7.9, 5.97, 8.63], [2.16, 4.28, 5.77], [0.79, 7.85, 3.75], [10.33, 6.07, 6.34], [4.77, 4.55, 7.54], [10.77, 2.83, 1.67], [1.93, 5.15, 2.57], [3.02, 9.97, 3.26], [4.66, 7.71, 9.68], [6.93, 10.35, 9.03], [5.33, 4.35, 3.3], [6.78, 2.27, 9.15], [10.74, 7.5, 9.29], [2.76, 2.0, 3.12], [7.64, 7.87, 11.3], [4.71, 10.88, 0.5]]}}, "density": {"method": "The volume that VASP's r²SCAN+rVV10 gave after the learned potential's quench.", "known_error": "It was 4% from the measured density (root mean square) in 45 oxide glasses and dense films.", "g_per_cm3": 5.36}, "thermal_conductivity": {"method": "Calculated by the harmonic theory of Allen and Feldman, in r²SCAN+rVV10 without spin, by our plane-wave PAW DFT code. That relaxed the cell's atoms again at its volume, to 0.003 eV/Å, and found its force constants by perturbation theory, at 500 eV and Γ. They were interpolated to 4×4×4 wavevectors, with the long-ranged forces of the Born charges. A mode's diffusivity sums its couplings to the others by the heat flux, and we gave that sum's delta function a Gaussian's standard deviation of 1.1 meV, which is four spacings of the lower half of the modes. The modes have Bose–Einstein statistics, and the structure is frozen at every temperature. Anharmonicity, the long free paths of sound waves, any electrons' heat and a film's interfaces are left out.", "known_error": "It usually reads low, and it failed its check on films. For about 55 bulk oxide glasses at room temperature, it gave a median 0.8 of the measured value, and 0.65 to 1.1 for eight in ten. About a quarter of those were measured as diffusivities, which we multiplied by our own heat capacities. For 19 oxide and nitride films the median was 0.8 too, but that range was 0.5 to 1.6, and it predicted the changes between one laboratory's films no better than assuming none. In–Zn and In–Ga–Zn oxides read 0.45 to 0.75, and no oxide of Hf or Zr could be checked. Other temperatures are nearly unchecked, and the cold values can be much lower still, as Si₃N₄'s was at 100 K.", "at_300_k_w_per_m_k": 0.772, "along_x_y_and_z_at_300_k_w_per_m_k": [0.789, 0.752, 0.775], "by_temperature_w_per_m_k": {"100 K": 0.382, "150 K": 0.535, "200 K": 0.644, "250 K": 0.72, "300 K": 0.772, "400 K": 0.836, "500 K": 0.87, "600 K": 0.89}}, "dielectric_response": {"method": "Perturbation theory in r²SCAN+rVV10 by our DFT code, on a shifted 2×2×2 mesh, with the ions' part from the harmonic modes at Γ. One soft mode can dominate that part in a cell.", "known_error": "These weren't themselves checked against measurements. In 356 oxide cells both constants were a median 2% above those of a method in VASP, whose static constant erred by about 25% against measured oxides. That one was 1.6 to 1.8 times too high for five of nine films with much La or Zr, and only 0.4 to 0.6 of the four highest measured constants, those of Nb₂O₅, SrTa₂O₆, LaLuO₃ and a bismuth borate.", "electronic_dielectric_constant": 4.19, "static_dielectric_constant": 17.8, "mean_born_charges_e": {"Ba": 2.83, "O": -2.5, "Zr": 4.9}}, "run_times": ["r²SCAN+rVV10 relaxation, perturbation theory with a field and Allen–Feldman sums in our DFT code (100 atoms): 648 s on 16 vCPUs (AMD EPYC)."]}